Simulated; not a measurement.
{"title": "As in place of C, by its depth in H-covered diamond(001)-2×1", "sort": "surface segregation", "process": "epitaxy on diamond from the vapour, or its doping, pretreatment or contamination", "equation": "As (deep) + C (shallow) → As (shallow) + C (deep)", "surface": "H-covered diamond(001)-2×1: rows of dimers, eight to a cell. Each dangling bond bears H.", "series": [{"series": "surface segregation, as the crystal changes (dopant: As; face: (001)-2×1; cover: H)", "what_changes": "the crystal", "here": "diamond"}, {"series": "surface segregation, as the dopant changes (crystal: diamond; face: (001)-2×1; cover: H)", "what_changes": "the dopant", "here": "As"}, {"series": "surface segregation, as the face changes (dopant: As; crystal: diamond; cover: H)", "what_changes": "the face", "here": "(001)-2×1"}, {"series": "surface segregation, as the cover changes (dopant: As; crystal: diamond; face: (001)-2×1)", "what_changes": "the cover", "here": "H"}], "method": {"slab": "The slab has 14 atomic layers, and was built at the bulk's r²SCAN+rVV10 lattice constants. Its lowest two layers are held, as is the underside's ending of H on dimers. The top's reconstruction and cover were chosen, and weren't tested against others. The dopant was relaxed from the lattice's sites. No other form, such as an interstitial, was searched for. For this record DFT relaxed all but the 48 held atoms of the slab's 256 (AsC₂₂₃H₃₂), in a periodic cell of 10.06 by 10.06 Å at 90° (1.01 nm²) that is 27.5 Å high.", "dft": "Plane-wave PAW DFT in our DFT code, with a cutoff of 510 eV (around which the plane waves fade out), a 2×2 mesh of k-points shifted from Γ by 0.5 and 0.5 of a step, Gaussian smearing of 0.02 eV and a dipole correction. Each gas is one molecule in a box, at the same cutoff. Structures were converged on r²SCAN+rVV10's own forces, to 0.03 eV/Å unless a doubt says otherwise, by our optimiser, in which a learned potential only chooses the next point. Each energy is then a single point with a search for lower electronic states, magnetic ones included. The values in HSE06-D3(BJ), rev-vdW-DF2, RPBE and ωB97M-V are such single points on r²SCAN+rVV10's structures, and not those methods' own minima or saddles. RPBE has no dispersion term, so can put a state that dispersion binds, as it does a large adsorbed molecule, far too high. The values on a finer k-mesh are single points on the same structures.", "search": "Each slab was relaxed by DFT from the built lattice, with no search for rebuilt forms, so a lower form may exist.", "warnings": "The optimiser's points go through the program's interface for dynamics, which can warn of a trajectory's energy whenever the search jumps to an unrelated structure. A real change of electronic state at a given structure shows against its single point, and is then listed as a doubt."}, "known_errors": ["This sort of step missed our check against measurements. Against 6 measured segregation enthalpies on Si(001) and Ge(001), r²SCAN+rVV10 was off by 0.29 eV on average (53% of their mean size), and too low in 4. On the same structures the error was 0.30 eV (53%) in HSE06-D3(BJ), 0.26 eV (47%) in rev-vdW-DF2, 0.28 eV (51%) in RPBE. Of 9 differences over 0.3 eV between those cases, r²SCAN+rVV10 had the right sign in 8, and was off by 0.39 eV (72%) on average. The references are all one laboratory's, from growth that may not have reached equilibrium, and no compound was checked.", "On our structures, mostly of non-metals, VASP's single points repeated 133 of r²SCAN+rVV10's barriers to 0.008 eV on average (1% of their mean size), and 159 reaction energies to 0.012 eV (1%). A finer k-mesh moved such values by under 0.01 eV on average (under 1%), and by 0.17 eV at most.", "Segregation energies can depend more on the k-mesh than that average, where the dopant gives a carrier. A dopant can also give its carrier to the surface's own states, and its energy then needn't have levelled off by the deep reference's layer.", "Energies are electronic ones, extrapolated to no smearing, with no zero-point, thermal or entropy terms and no spin–orbit coupling. They hold for this slab and coverage, and the slab's size wasn't varied for this case."], "doubts": ["Some of these results are doubtful; see the notes after them."], "values": [{"quantity": "segregation energy to the top atomic layer"}, {"quantity": "segregation energy to the second atomic layer"}, {"quantity": "segregation energy to the third atomic layer (between the dimer rows)"}, {"quantity": "segregation energy to the third atomic layer (under a dimer row)"}, {"quantity": "segregation energy to the fourth atomic layer (between the dimer rows)"}, {"quantity": "segregation energy to the fourth atomic layer (under a dimer row)"}, {"quantity": "segregation energy to the sixth atomic layer"}, {"quantity": "segregation energy to the top atomic layer, with that site's H gone to the gas as ½ H₂"}], "notes": ["HSE06-D3(BJ)'s values are less sure, since the program warned of the state “As in the third atomic layer (between the dimer rows)”, the state “As in the third atomic layer (under a dimer row)”, the state “As in the fourth atomic layer (between the dimer rows)”, the state “As in the fourth atomic layer (under a dimer row)”, the state “As in the sixth atomic layer” and the state “As in the ninth atomic layer” (density in vacuum, gap may close).", "rev-vdW-DF2's values are less sure, since the program warned of the state “As in the third atomic layer (between the dimer rows)”, the state “As in the third atomic layer (under a dimer row)”, the state “As in the fourth atomic layer (between the dimer rows)”, the state “As in the fourth atomic layer (under a dimer row)”, the state “As in the sixth atomic layer” and the state “As in the ninth atomic layer” (density in vacuum).", "RPBE's values are less sure, since the program warned of the state “As in the third atomic layer (between the dimer rows)”, the state “As in the third atomic layer (under a dimer row)”, the state “As in the fourth atomic layer (between the dimer rows)”, the state “As in the fourth atomic layer (under a dimer row)”, the state “As in the sixth atomic layer” and the state “As in the ninth atomic layer” (density in vacuum).", "r²SCAN+rVV10 on a finer k-mesh's values are less sure, since the program warned of the state “As in the third atomic layer (between the dimer rows)”, the state “As in the third atomic layer (under a dimer row)”, the state “As in the fourth atomic layer (between the dimer rows)”, the state “As in the fourth atomic layer (under a dimer row)”, the state “As in the sixth atomic layer” and the state “As in the ninth atomic layer” (density in vacuum)."], "states": {"about": "All of these are r²SCAN+rVV10's, unless a key names another method. An atom's number is its place in the cell, and a bonded neighbour is any atom within about 1.3 times the sum of the covalent radii, which at a saddle can be a mere contact. Atoms' moments are Hirshfeld's. A slab's gap and edges are those of the whole thin slab at its k-points, surface states and underside included, so they aren't the material's own. Those points omit Γ, so they can overstate even the slab's gap, and serve only to compare states. Where a molecule has no bound empty level, its LUMO is a state of its box. The dipole is the whole cell's, and is positive where its positive end is on top.", "each": [{"state": "As in the top atomic layer", "formula": "AsC₂₂₃H₃₂", "forms_relaxed_by_dft": 1, "bonded_neighbours_Å": {"As6": "H255 1.65, C26 1.95, C22 1.96, C7 2.14"}, "bader_charges_e": {"As6": 0.89}, "moments_muB": {"cell": 1.0, "C7": 0.26, "As6": 0.26, "H255": 0.23}, "gap_eV": {"r²SCAN+rVV10": 1.5, "HSE06-D3(BJ)": 2.04}, "band_edges_from_the_vacuum_eV": {"r²SCAN+rVV10": {"highest_filled": -3.22, "lowest_empty": -1.72}, "HSE06-D3(BJ)": {"highest_filled": -3.47, "lowest_empty": -1.43}}, "dipole_e_Å": -0.05, "positions_Å": "As6 4.10 3.78 19.03; C7 6.16 3.78 18.45; C22 3.81 2.42 17.65; C26 3.84 5.12 17.64; H255 2.72 4.26 19.79"}, {"state": "As in the second atomic layer", "formula": "AsC₂₂₃H₃₂", "forms_relaxed_by_dft": 1, "bonded_neighbours_Å": {"As22": "C6 1.89, C2 1.89, C38 2.08"}, "bader_charges_e": {"As22": 0.89}, "moments_muB": {"cell": 1.0, "C39": 0.52}, "gap_eV": {"r²SCAN+rVV10": 2.03, "HSE06-D3(BJ)": 2.65}, "band_edges_from_the_vacuum_eV": {"r²SCAN+rVV10": {"highest_filled": -3.33, "lowest_empty": -1.29}, "HSE06-D3(BJ)": {"highest_filled": -3.67, "lowest_empty": -1.03}}, "dipole_e_Å": 0.05, "positions_Å": "C2 4.44 1.02 18.70; C6 4.44 4.01 18.70; As22 3.28 2.52 18.72; C38 2.40 2.52 16.84"}, {"state": "As in the third atomic layer (between the dimer rows)", "formula": "AsC₂₂₃H₃₂", "forms_relaxed_by_dft": 2, "bonded_neighbours_Å": {"As38": "C22 1.79, C21 1.79, C54 1.82, C50 1.82"}, "bader_charges_e": {"As38": 1.62}, "moments_muB": {"cell": 1.0}, "gap_eV": {"r²SCAN+rVV10": 0.03, "HSE06-D3(BJ)": 0.02}, "dipole_e_Å": -0.51, "positions_Å": "C21 0.95 2.52 17.83; C22 4.08 2.52 17.83; As38 2.52 2.52 16.96; C50 2.52 1.12 15.80; C54 2.52 3.92 15.80"}, {"state": "As in the third atomic layer (under a dimer row)", "formula": "AsC₂₂₃H₃₂", "forms_relaxed_by_dft": 2, "bonded_neighbours_Å": {"As39": "8 C at 1.76 to 2.42"}, "bader_charges_e": {"As39": 1.7}, "moments_muB": {"cell": 1.0}, "gap_eV": {"r²SCAN+rVV10": 0.02, "HSE06-D3(BJ)": 0.02}, "dipole_e_Å": -0.45, "positions_Å": "C2 4.18 1.20 18.55; C3 5.88 1.20 18.55; C6 4.18 3.83 18.55; C7 5.88 3.83 18.55; C22 3.68 2.52 17.89; C23 6.38 2.52 17.89; As39 5.03 2.52 16.71; C51 5.03 1.09 15.68; C55 5.03 3.94 15.68"}, {"state": "As in the fourth atomic layer (between the dimer rows)", "formula": "AsC₂₂₃H₃₂", "forms_relaxed_by_dft": 2, "bonded_neighbours_Å": {"As54": "C42 1.79, C38 1.79, C69 1.79, C70 1.79"}, "bader_charges_e": {"As54": 1.65}, "moments_muB": {"cell": 1.0}, "gap_eV": {"r²SCAN+rVV10": 0.02, "HSE06-D3(BJ)": 0.02}, "dipole_e_Å": -0.37, "positions_Å": "C38 2.52 2.34 17.01; C42 2.52 5.21 17.01; As54 2.52 3.77 15.95; C69 1.11 3.77 14.83; C70 3.92 3.77 14.83"}, {"state": "As in the fourth atomic layer (under a dimer row)", "formula": "AsC₂₂₃H₃₂", "forms_relaxed_by_dft": 2, "bonded_neighbours_Å": {"As55": "C43 1.75, C39 1.75, C70 1.75, C71 1.75"}, "bader_charges_e": {"As55": 1.75}, "moments_muB": {"cell": 1.0}, "gap_eV": {"r²SCAN+rVV10": 0.02, "HSE06-D3(BJ)": 0.02}, "dipole_e_Å": -0.35, "positions_Å": "C39 5.03 2.33 16.78; C43 5.03 5.22 16.78; As55 5.03 3.77 15.80; C70 3.58 3.77 14.83; C71 6.49 3.77 14.83"}, {"state": "As in the sixth atomic layer", "formula": "AsC₂₂₃H₃₂", "forms_relaxed_by_dft": 2, "bonded_neighbours_Å": {"As86": "C102 1.76, C70 1.76, C66 1.76, C103 1.77"}, "bader_charges_e": {"As86": 1.71}, "moments_muB": {"cell": 1.0}, "gap_eV": {"r²SCAN+rVV10": 0.01, "HSE06-D3(BJ)": 0.01}, "dipole_e_Å": -0.18, "positions_Å": "C66 3.75 1.08 15.09; C70 3.75 3.95 15.09; As86 3.76 2.52 14.07; C102 2.34 2.52 13.03; C103 5.21 2.52 13.05"}, {"state": "As in the ninth atomic layer", "formula": "AsC₂₂₃H₃₂", "forms_relaxed_by_dft": 2, "bonded_neighbours_Å": {"As134": "C118 1.76, C154 1.76, C150 1.76, C119 1.77"}, "bader_charges_e": {"As134": 1.72}, "moments_muB": {"cell": 1.0}, "gap_eV": {"r²SCAN+rVV10": 0.0, "HSE06-D3(BJ)": 0.0}, "dipole_e_Å": 0.08, "positions_Å": "C118 2.34 3.77 12.42; C119 5.21 3.77 12.41; As134 3.76 3.77 11.39; C150 3.76 2.34 10.37; C154 3.76 5.21 10.37"}, {"state": "As in the top atomic layer, without that site's H", "formula": "AsC₂₂₃H₃₁", "forms_relaxed_by_dft": 1, "bonded_neighbours_Å": {"As6": "C26 1.94, C22 1.94, C7 2.04"}, "bader_charges_e": {"As6": 0.77}, "gap_eV": {"r²SCAN+rVV10": 3.88, "HSE06-D3(BJ)": 4.21}, "band_edges_from_the_vacuum_eV": {"r²SCAN+rVV10": {"highest_filled": -4.23, "lowest_empty": -0.36}, "HSE06-D3(BJ)": {"highest_filled": -4.66, "lowest_empty": -0.45}}, "dipole_e_Å": -0.02, "positions_Å": "As6 4.08 3.77 18.99; C7 6.06 3.77 18.48; C22 3.83 2.42 17.62; C26 3.83 5.12 17.62"}, {"state": "H₂ in the gas", "formula": "H₂", "bonded_neighbours_Å": {"H1": "H2 0.74"}, "bader_charges_e": {"H1": 0.0}, "homo_lumo_gap_eV": {"r²SCAN+rVV10": 10.91, "HSE06-D3(BJ)": 11.48}}]}, "notes_on_the_results": {"doubts": ["In the deep reference the dopant's carrier is spread out, while with the dopant in some shallower sites it's trapped on one other atom. Those values include that trapping, which a hybrid tends to favour.", "In at least one state a carrier lies partly on the slab's held underside, so the energies may differ from a thick crystal's.", "As DFT relaxed the state “As in the top atomic layer”, As6–C39 and As6–C43 parted.", "As DFT relaxed the state “As in the second atomic layer”, As22–C39 parted.", "As DFT relaxed the state “As in the top atomic layer, without that site's H”, As6–C39 and As6–C43 parted.", "The slab is bonded otherwise in the state “As in the second atomic layer” than in “As in the ninth atomic layer” (As22–C39 parted), so the energy between them includes that rebuilding.", "The program warned of the electronic state or energy of the state “As in the third atomic layer (between the dimer rows)” (density in vacuum).", "The program warned of the electronic state or energy of the state “As in the third atomic layer (under a dimer row)” (density in vacuum).", "The program warned of the electronic state or energy of the state “As in the fourth atomic layer (between the dimer rows)” (density in vacuum).", "The program warned of the electronic state or energy of the state “As in the fourth atomic layer (under a dimer row)” (density in vacuum).", "The program warned of the electronic state or energy of the state “As in the sixth atomic layer” (density in vacuum).", "The program warned of the electronic state or energy of the state “As in the ninth atomic layer” (density in vacuum)."]}, "run_times": ["r²SCAN+rVV10 relaxation in our DFT code, with the learned potential PET-MAD choosing the steps, 24 runs (255 to 256 atoms): 161 to 3,121 s each on 16 vCPUs (AMD EPYC, Intel Xeon).", "r²SCAN+rVV10 single point in our DFT code, with a search for lower electronic states, 24 runs (255 to 256 atoms): 113 to 979 s each on 16 vCPUs (AMD EPYC, AMD EPYC 9755, Intel Xeon, Intel Xeon 6975P-C).", "r²SCAN+rVV10 relaxation of a molecule in our DFT code, with the learned potential PET-MAD choosing the steps (2 atoms): 15 s on 8 vCPUs (AMD EPYC).", "r²SCAN+rVV10 single point of a molecule in our DFT code, with a search for lower electronic states, 2 runs (2 atoms): 18 to 20 s each on 8 vCPUs (AMD EPYC).", "rev-vdW-DF2 single point in our DFT code, with a search for lower electronic states, 9 runs (255 to 256 atoms): 352 to 973 s each on 16 vCPUs (AMD EPYC, AMD EPYC 9755, Intel Xeon, Intel Xeon 6975P-C).", "RPBE single point in our DFT code, with a search for lower electronic states, 9 runs (255 to 256 atoms): 121 to 794 s each on 16 vCPUs (AMD EPYC, AMD EPYC 9755, Intel Xeon, Intel Xeon 6975P-C).", "HSE06-D3(BJ) single point in our DFT code, with a search for lower electronic states, 9 runs (255 to 256 atoms): 25 to 73 s each on one H100.", "ωB97M-V single point in our DFT code, with a search for lower electronic states, 3 runs (255 to 256 atoms): 68 to 80 s each on one H100.", "r²SCAN+rVV10 single point in our DFT code, with a search for lower electronic states, 9 runs (255 to 256 atoms): 410 to 1,937 s each on 32 vCPUs (AMD EPYC, Intel Xeon).", "rev-vdW-DF2 single point of a molecule in our DFT code, with a search for lower electronic states (2 atoms): 9 s on 8 vCPUs (AMD EPYC).", "RPBE single point of a molecule in our DFT code, with a search for lower electronic states (2 atoms): 6 s on 8 vCPUs (AMD EPYC).", "HSE06-D3(BJ) single point of a molecule in our DFT code, with a search for lower electronic states (2 atoms): 9 s on 8 vCPUs (AMD EPYC).", "ωB97M-V single point of a molecule in our DFT code, with a search for lower electronic states (2 atoms): 22 s on 8 vCPUs (AMD EPYC)."]}